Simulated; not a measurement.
{"formula": "Ca2Mg3In", "space_group": "R-3m", "property": "optical response and colour of a metal", "method": {"name": "r²SCAN", "program": "our DFT code", "known_error": "In our tests on 21 metals, its reflectance near 633 nm missed the measured one by 4 percentage points in the median, but by 19 to 28 in copper, TiN and AuAl₂, and in an earlier test by 38 in VN."}, "notes": ["The spectrum is that of independent particles, without local fields or spin–orbit coupling. The free electrons' damping isn't calculated, but taken as 0.1 eV. The transitions between bands are smeared by 0.1 eV, and their lifetimes, which would smooth peaks and dips, are left out.", "A reflectance is a flat surface's at normal incidence, and the colour is that of its mirror reflection in daylight. They and ε are means over polarisations. The film is free-standing and has that mean ε, and the sunlight is AM1.5G. The sphere is far smaller than the wavelength, and a value for a range is a mean over photon energy.", "The lowest plasmon is taken as the first energy at which ε₁ rises through zero with an ε₂ under 2, or under 5 if that zero is sharp. The strongest peak of energy loss can lie far higher. Over 8 eV ε₁ often grazes zero, so the plasmon can be many eV wide, and another zero could have counted. Its energy hasn't been tested against measurement."], "structure": {"cell": {"a": 6.095, "c": 15.219}, "sites": [["Ca", "6c", 0, 0, 0.3736], ["Mg", "9d", 0.5, 0, 0.5], ["In", "3a", 0, 0, 0]], "relaxed_in": "r²SCAN", "starting_structure": "a calculated one from the Alexandria database"}, "values": {"unscreened_plasma_energy_of_free_electrons_eV": 4.85, "least_unscreened_plasma_energy_over_polarisations_eV": 4.46, "polarisation_of_plasmon_and_onset": "along c", "lowest_plasmon_eV": 10.65, "interband_onset_eV": null, "reflectance_percent": {"450 nm": 56, "550 nm": 73, "633 nm": 76, "650 nm": 75}, "permittivity_at_633_nm": {"ε1": -14, "ε2": 10}, "interband_ε2": {"0.5 eV": 86, "0.75 eV": 52, "1 eV": 33, "1.25 eV": 21, "1.5 eV": 16, "2 eV": 9.2, "3 eV": 6.6, "5 eV": 3.2}, "plasmonic_quality_−ε1/ε2_at_633_nm": 1.3, "colour_CIELAB": {"L*": 87, "a*": 1, "b*": 12, "C*": 12}, "sunlight_absorbed_by_an_opaque_piece_percent": 26, "daylight_through_a_10_nm_film_percent": 42, "width_of_hyperbolic_range_eV": 0.0, "absorption_of_a_small_sphere_in_water_um2_per_um3": {"400 to 700 nm": 29, "700 to 1350 nm": 3.8}, "mean_interband_ε2_from_800_to_2500_nm": 37}, "ground_state": {"method": "r²SCAN", "program": "our DFT code", "energy_above_hull_meV_per_atom": 18, "magnetic_order": "none"}, "repeats": [{"of": "a metal's optical spectrum", "report": ["Where the record gives no value, any figure that this repeat has for it isn't a value either.", "Optical spectrum by independent particles, in VASP with r²SCAN, on the structure that r²SCAN relaxed in our DFT code, without local fields or spin–orbit coupling. It takes from our DFT code what the highest bands add to ε₁. The free electrons' damping isn't calculated, but taken as 0.1 eV. VASP smears the transitions by 0.23 eV, against 0.1 in our DFT code, so more of the lowest ones' absorption can show at 0.5 eV.", "The free electrons' plasma energy is 4.78 eV (4.3 across c and 5.6 along c). The plasmon is given for light polarised along c, where the crystal conducts best. With the other transitions, the lowest plasmon lies at 10.69 eV, where that polarisation's ε₁ rises through zero and ε₂, with the free electrons' part, is 0.13.", "The transitions between bands give a mean ε₂ of 100 at 0.5 eV, 34 at 1 eV, 9.4 at 2 eV, 6.7 at 3 eV and 3.2 at 5 eV. For light polarised along c, their ε₂ is already over 1 at 0.3 eV, the lowest energy that is looked at, so no onset is given. A clear window, in which it stays under 1 just above the plasmon, is looked for only where the plasmon lies under 5 eV.", "At 633 nm (1.96 eV) the mean ε is −13 + 10i, so that −ε₁/ε₂ is 1.3, and a flat surface reflects 74%, as a mean over polarisations. By axis, ε is −12 + 12i across c and −15 + 6.8i along c. By axis it reflects 71% across c and 82% along c, a contrast of 11 points.", "It reflects 57% at 450 nm, 70% at 550 nm and 74% at 650 nm. In daylight that is a lightness L* of 87, with a* = 1 (red is positive and green negative) and b* = 11 (yellow is positive and blue negative), for a chroma of 11.", "An opaque piece absorbs 27% of sunlight (AM1.5G), and a free film 10 nm thick, with its ε averaged over directions, would pass 41% of daylight.", "A sphere of it in water, far smaller than the wavelength, has a cross-section for absorption, in μm² for each μm³, of 28 from 400 to 700 nm and 3.9 from 700 to 1350 nm, as means over photon energy. It has no strong, clear peak between 0.5 and 5 eV, but rises to 162 by 5 eV. The sphere's plasmon needs ε₁ near −3.5 and a small ε₂.", "From 800 to 2500 nm the transitions between bands give a mean ε₂ of 40. Within that range their ε₂ is 100 at 0.5 eV, 53 at 0.75 eV, 34 at 1 eV, 22 at 1.25 eV and 16 at 1.5 eV.", "Between 0.3 and 8 eV, ε₁ has opposite signs for two polarisations over no range that is 0.05 eV wide, so it isn't hyperbolic.", "These values are from the mean of the spectra on several k-meshes, whose plasma energies are 4.8, 4.8 and 4.8 eV."]}], "notes_on_the_results": {"notes": ["The free electrons' plasma energy is 4.85 eV (4.5 across c and 5.6 along c). The plasmon is given for light polarised along c, where the crystal conducts best. With the transitions between bands, the lowest plasmon lies at 10.65 eV, where that polarisation's ε₁ rises through zero and ε₂, with the free electrons' part, is 0.13.", "For light polarised along c, the ε₂ of the transitions between bands is already over 1 at 0.3 eV, the lowest energy that is looked at, so no onset is given. A clear window, in which it stays under 1 just above the plasmon, is looked for only where the plasmon lies under 5 eV.", "At 633 nm, by axis, ε is −13 + 12i across c and −15 + 6.3i along c. Depending on the polarisation, it reflects 72% across c and 83% along c, a contrast of 10 points by the unrounded values.", "The absorption of a small sphere of it in water has no strong, clear peak between 0.5 and 5 eV, but rises to 162 μm² per μm³ by 5 eV. The sphere's plasmon needs ε₁ near −3.5 and a small ε₂.", "The remaining notes are on the crystal's structure and ground state.", "The crystal lies 18 meV per atom above another structure of this formula, one from our own calculations in space group P6_3/mmc."]}, "run_times": {"this_property": ["Our DFT code, r²SCAN single point with independent-particle optics (6 atoms, 7×7×7 k-mesh, 56 empty bands): 9.7 min on 4 vCPUs (AMD EPYC)."]}}